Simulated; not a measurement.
{"series": "on α-cristobalite SiO₂(101) with 4.9 single silanols per nm²: first Mo(NtBu)₂(NMe₂)₂ binds at O–H and loses NMe₂ as HNMe₂; and in this step the radical R takes a hydrogen from the grafted group's NMe₂", "what_changes": "the radical R", "about": "These values are gathered from the members' own records, and the series may have further members that aren't given here. A pair of members is compared in the methods that have both. The methods disagree on it if two put it in opposite orders, each by more than any stated margin, and it's otherwise too close to tell if one is within that margin. Signs are counted likewise. A percentage is null where the mean size is within the margin. Agreement between methods doesn't show that they're right.", "quantities": [{"quantity": "the reaction energy, in eV", "methods_and_checks": ["Plane-wave PAW DFT on slabs in the DFT code, with no zero-point terms. A learned potential proposed the structures, r²SCAN+rVV10 converged them, and any other method is a single point on those. This sort of step hasn't been checked against measurements. Where 17 of our saddles' energies from the gas were set against experiments, mostly for small molecules on silicon and metals, r²SCAN+rVV10 was off by 0.38 eV on average (70% of their mean size), and too low in 16. On the same structures the error was 0.30 eV (55%) in rev-vdW-DF2, 0.28 eV (51%) in RPBE. RPBE has no dispersion term, so can put a state that dispersion binds, as it does a large adsorbed molecule, far too high. The methods' agreement is therefore also counted without it."], "members": [{"member": "H", "note": "Its radical was aimed by rule, with no wider search.", "r²SCAN+rVV10": -0.82, "HSE06-D3(BJ)": -0.64, "rev-vdW-DF2": -0.93, "RPBE": -0.85, "ωB97M-V": -0.72}, {"member": "O", "r²SCAN+rVV10": -0.86, "HSE06-D3(BJ)": -0.77, "rev-vdW-DF2": -0.91, "RPBE": -0.81}], "agreement": {"margin": 0.03, "all methods but RPBE": {"on_each_member's_sign": {"agree": 2, "disagree": 0}, "on_each_pair's_order": {"agree": 0, "disagree": 0, "too_close_to_tell": 1}}, "all methods": {"on_each_member's_sign": {"agree": 2, "disagree": 0}, "on_each_pair's_order": {"agree": 0, "disagree": 1}}, "HSE06-D3(BJ) against r²SCAN+rVV10": {"on_each_member's_sign": {"agree": 2, "disagree": 0}, "on_each_pair's_order": {"agree": 1, "disagree": 0}, "mean_difference": 0.135, "mean_absolute_difference_as_percent_of_the_mean_size": 16.1, "mean_absolute_difference_in_changes_between_members_as_percent_of_their_mean_size": 225.0}, "rev-vdW-DF2 against r²SCAN+rVV10": {"on_each_member's_sign": {"agree": 2, "disagree": 0}, "on_each_pair's_order": {"agree": 0, "disagree": 0, "too_close_to_tell": 1}, "mean_difference": -0.08, "mean_absolute_difference_as_percent_of_the_mean_size": 9.5, "mean_absolute_difference_in_changes_between_members_as_percent_of_their_mean_size": 150.0}, "RPBE against r²SCAN+rVV10": {"on_each_member's_sign": {"agree": 2, "disagree": 0}, "on_each_pair's_order": {"agree": 0, "disagree": 1}, "mean_difference": 0.01, "mean_absolute_difference_as_percent_of_the_mean_size": 4.8, "mean_absolute_difference_in_changes_between_members_as_percent_of_their_mean_size": 200.0}}}]}